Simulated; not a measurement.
{"formula": "Mn5Fe5Si2C2", "space_group": "Cmcm", "property": "orbital make-up of the electronic states", "method": {"name": "r²SCAN, with Löwdin's projections of the states", "program": "our DFT code", "known_error": "In our tests on 61 crystals, our DFT code and VASP agreed within 0.05 eV on a centre and 1 point on a share nine times in ten, but another choice of orbitals often changes a share by 10 to 60% of itself, and typically moves a centre by 0.1 eV, or by 0.3 for an early metal's d and 0.7 for a metal's p."}, "notes": ["Our DFT code projects the states on free atoms' orbitals, made orthogonal by Löwdin's method, and our own script averages over energy, so counts and shares are approximate.", "A shell's centre is the mean energy of the middle 80% of its filled states, over all its element's atoms, and its marks are the means around their 10% and 90% points. Its count includes its share of the bonds, so a formally empty shell has one too.", "Energies are from the Fermi level, and states are counted down to −12 eV, or −17 for Si 3p and C 2p. A shell may have gaps between its marks, so its centre is a mean and needn't be a level. Weight in a distant band can pull a mark far out, and the centre too.", "Densities of states are of both spins, and are converged to about 5%, except beside narrow peaks and in dips. Those at the Fermi level are averaged over about 0.1 eV, so beside a steep edge they take in its tail.", "The rest of the states lies in shells that aren't named, such as most elements' outer s, or in no orbital, as between the atoms. Most metals' empty p shells aren't projected on, so their neighbours' counts and shares take in part of that weight.", "The remaining notes are on the crystal's structure and ground state.", "r²SCAN puts the magnetic metals Cr, Fe and Co too low in energy beside many of their compounds, so one that has been made can seem unstable, most of all where that element is among its competing phases.", "r²SCAN can give a metal moments that are too large, or that the real one lacks, and can choose the wrong order.", "r²SCAN's large moments on Mn made several metals' volumes over 5% too large in our tests."], "structure": {"cell": {"a": 10.175, "b": 8.12, "c": 7.446}, "sites": [["Mn", "4c", 0, 0.0368, 0.25], ["Mn", "16h", 0.1485, 0.1617, 0.5593], ["Fe", "4c", 0, 0.6504, 0.25], ["Fe", "8e", 0.3757, 0, 0], ["Fe", "8g", 0.1202, 0.3217, 0.25], ["Si", "8g", 0.2453, 0.5894, 0.25], ["C", "8f", 0, 0.312, 0.0332]], "relaxed_in": "r²SCAN", "starting_structure": "a calculated one from the Materials Project"}, "values": {"filled_shells": {"Mn 3d": {"electrons_per_atom": 5.7, "centre_eV": -2.82, "lower_mark_eV": -4.9, "upper_mark_eV": -0.9}, "Fe 3d": {"electrons_per_atom": 6.8, "centre_eV": -2.78, "lower_mark_eV": -5.5, "upper_mark_eV": -0.9}, "Si 3p": {"electrons_per_atom": 3.3, "centre_eV": -4.57, "lower_mark_eV": -6.9, "upper_mark_eV": -1.8}, "C 2p": {"electrons_per_atom": 3.5, "centre_eV": -5.4, "lower_mark_eV": -7.1, "upper_mark_eV": -2.2}}, "states_at_the_fermi_level_per_eV_per_atom": 0.46, "mean_states_per_eV_per_atom_in_ranges_from_the_fermi_level": {"−1.5 to 0 eV": 0.7, "−0.3 to 0 eV": 0.51, "0 to 0.3 eV": 0.52, "0 to 1.5 eV": 0.73}, "shares_at_the_fermi_level_percent": {"Fe 3d": 41, "Mn 3d": 36, "Si 3p": 6, "C 2p": 6, "the rest": 10}, "states_at_the_fermi_level_per_eV_per_atom_of_its_element": {"Mn 3d": 0.47, "Fe 3d": 0.53, "Si 3p": 0.2, "C 2p": 0.2}}, "ground_state": {"method": "r²SCAN", "program": "our DFT code", "energy_above_hull_meV_per_atom": 38, "magnetic_order": "ferrimagnetic"}, "notes_on_the_results": {"notes": ["Within 1.5 eV of the Fermi level the density of states, per eV and atom and averaged over about 0.1 eV, is highest (1.04) at the lower end of that range. Within 1.5 eV of the Fermi level it is lowest (0.46) at +0.05 eV.", "The remaining notes are on the crystal's structure and ground state.", "The crystal's relaxation began in space group Cmc2_1 with 28 atoms in the primitive cell, and ended within 0.03 Å of the higher symmetry of space group Cmcm."]}, "run_times": {"this_property": ["Our DFT code, r²SCAN single point with density of states (28 atoms, 180 k-points, 1,089-point k-mesh for the density of states, spin-polarised): 6.4 min on 16 vCPUs (Intel Xeon)."]}}